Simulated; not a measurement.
{"formula": "SrLaGaO4", "space_group": "I4mm", "property": "phonon spectrum", "method": {"name": "harmonic phonons by finite displacements in r²SCAN", "program": "The DFT code for the forces and phonopy 4.13 for the interpolation, with our own scripts for the force constants and sums", "known_error": "In our tests of r²SCAN on insulators without moments, the highest optical frequency at Γ, without any longitudinal shift, was typically 1.3% from the measured one (91 crystals) and the entropy at 298 K 1.2% (62), with nine in ten within about 6 and 4%, but one soft polar mode was 30% too low."}, "notes": ["The force constants are from frozen waves at 10 distinct wavevectors, on a superlattice that is at least 10 Å across.", "The LO–TO splitting is from Born charges and ε∞ found by perturbation theory with r²SCAN.", "The optical frequencies at Γ are without the shift of the longitudinal modes.", "The sums over the modes are given whether or not the crystal survives to each temperature, and leave out anharmonicity and thermal expansion.", "An instability between the calculated wavevectors could be missed, as could a weak one to a uniform strain.", "The Debye temperature is that of a Debye spectrum with the same mean frequency, and can lie far from the usual one, which rests on the sound waves.", "The dispersion's lines are in the reciprocal axes of the conventional cell, and run from Γ up to the wave that doubles the primitive cell. A point with * is interpolated, which is least sure for the lowest branches, and can make a real mode imaginary. At ζ = 0 the longitudinal modes have their shift for that direction.", "Wavevectors q are in the reciprocal axes of the conventional cell.", "The remaining notes are on the crystal's structure and ground state.", "The gap in r²SCAN is typically 20 to 30% too narrow, by our tests."], "values": {"has_imaginary_modes": false, "highest_frequency_cm-1": 755, "optical_frequencies_at_gamma_cm-1": [100, 100, 148, 148, 186, 223, 239, 239, 259, 264, 264, 299, 319, 319, 463, 519, 653, 653], "highest_longitudinal_frequency_at_gamma_cm-1": 697, "frequencies_at_zone_boundary_cm-1": {"q = (1/2, 1/2, 0)": [31, 73, 132, 133, 138, 153, 160, 173, 196, 216, 237, 273, 356, 366, 366, 378, 385, 425, 456, 497, 755], "q = (0, 0, 1)": [70, 70, 93, 93, 148, 148, 148, 155, 185, 223, 223, 273, 273, 296, 318, 318, 453, 511, 587, 653, 653], "q = (1/2, 0, 1/2)": [83, 88, 111, 124, 147, 158, 169, 206, 220, 263, 265, 280, 304, 321, 349, 368, 424, 453, 508, 648, 690]}, "dispersion_cm-1": {"(ζ, 0, 0)": {"ζ = 0": [0, 0, 0, 100, 110, 148, 186, 201, 223, 239, 257, 259, 264, 265, 299, 319, 463, 491, 519, 653, 697], "ζ = 1/4*": [65, 77, 101, 103, 126, 151, 178, 185, 230, 252, 263, 270, 273, 287, 333, 356, 423, 487, 509, 651, 693], "ζ = 1/2": [83, 86, 111, 128, 148, 160, 169, 189, 227, 263, 280, 287, 288, 318, 349, 368, 419, 465, 502, 648, 690], "ζ = 3/4*": [75, 81, 105, 107, 150, 157, 169, 177, 200, 227, 237, 282, 299, 313, 331, 342, 447, 472, 522, 650, 691], "ζ = 1": [70, 70, 93, 93, 148, 148, 148, 155, 185, 223, 223, 273, 273, 296, 318, 318, 453, 511, 587, 653, 653]}, "(ζ, ζ, 0)": {"ζ = 0": [0, 0, 0, 100, 110, 148, 186, 201, 223, 239, 257, 259, 264, 265, 299, 319, 463, 491, 519, 653, 697], "ζ = 1/8*": [52, 54, 86, 103, 104, 155, 182, 190, 236, 236, 241, 254, 288, 296, 311, 328, 442, 492, 514, 634, 710], "ζ = 1/4": [81, 84, 105, 112, 132, 172, 173, 187, 224, 226, 249, 261, 317, 325, 334, 358, 405, 480, 503, 577, 734], "ζ = 3/8*": [76, 77, 124, 127, 135, 164, 179, 191, 204, 207, 233, 273, 343, 352, 361, 378, 378, 449, 498, 498, 750], "ζ = 1/2": [31, 73, 132, 133, 138, 153, 160, 173, 196, 216, 237, 273, 356, 366, 366, 378, 385, 425, 456, 497, 755]}, "(0, 0, ζ)": {"ζ = 0": [0, 0, 0, 100, 100, 148, 148, 186, 223, 239, 239, 264, 264, 299, 319, 319, 462, 498, 593, 653, 653], "ζ = 1/4*": [24, 24, 42, 99, 99, 148, 148, 185, 219, 236, 236, 266, 266, 298, 319, 319, 461, 500, 592, 653, 653], "ζ = 1/2": [46, 46, 83, 98, 98, 148, 148, 180, 207, 230, 230, 269, 269, 297, 318, 318, 457, 505, 590, 653, 653], "ζ = 3/4*": [63, 63, 95, 95, 120, 148, 148, 173, 191, 225, 225, 272, 272, 296, 318, 318, 454, 509, 588, 653, 653], "ζ = 1": [70, 70, 93, 93, 148, 148, 148, 155, 185, 223, 223, 273, 273, 296, 318, 318, 453, 511, 587, 653, 653]}}, "density_of_states": {"bin_width_cm-1": 40, "percent_of_modes": [0, 6, 10, 10, 13, 9, 8, 8, 8, 5, 4, 4, 6, 1, 1, 1, 1, 2, 2]}, "mean_frequency_cm-1": 288, "mean_frequency_by_element_cm-1": {"Sr": 149, "La": 132, "Ga": 244, "O": 372}, "debye_temperature_of_the_mean_frequency_K": 552, "widest_gap_cm-1": 0, "zero_point_energy_meV_per_atom": 53.5, "vibrational_free_energy_meV_per_atom": {"50 K": 53, "100 K": 51, "200 K": 39, "298 K": 19, "600 K": -82, "1000 K": -274}, "vibrational_entropy_J_per_K_mol_atoms": {"50 K": 1.7, "100 K": 6.5, "200 K": 16.1, "298 K": 23.8, "600 K": 39.5, "1000 K": 51.8}, "isochoric_heat_capacity_J_per_K_mol_atoms": {"50 K": 3.9, "100 K": 10.2, "200 K": 17.5, "298 K": 20.7, "600 K": 23.7, "1000 K": 24.5}, "isochoric_specific_heat_at_298_K_J_per_g_K": 0.403, "mean_on_site_force_constant_N_per_m": {"Sr": 133, "La": 184, "Ga": 298, "O": 156}, "rms_displacement_along_one_axis_at_298_K_Å": {"Sr": 0.074, "La": 0.075, "Ga": 0.065, "O": 0.093}, "rms_displacement_along_one_axis_at_0_K_Å": {"Sr": 0.038, "La": 0.034, "Ga": 0.036, "O": 0.06}, "rms_displacement_by_axis_at_298_K_Å": {"Sr": {"c": 0.064, "perpendicular to c": 0.079}, "La": {"c": 0.06, "perpendicular to c": 0.081}, "Ga": {"c": 0.082, "perpendicular to c": 0.054}, "O": {"c": 0.088, "perpendicular to c": 0.095}}}, "measured": ["Measured on SrLaGaO4 (alloy, I4/mmm): highest zone-centre phonon 663.2 cm⁻¹ (300 K, infrared reflectance fit)."], "structure": {"cell": {"a": 3.849, "c": 12.575}, "sites": [["Sr", "2a", 0, 0, 0], ["La", "2a", 0, 0, 0.2836], ["Ga", "2a", 0, 0, 0.6353], ["O", "2a", 0, 0, 0.4739], ["O", "2a", 0, 0, 0.8068], ["O", "4b", 0, 0.5, 0.147]], "relaxed_in": "r²SCAN", "starting_structure": "a calculated one from the Materials Project"}, "ground_state": {"method": "r²SCAN", "program": "dft", "energy_above_hull_meV_per_atom": 0, "magnetic_order": "none"}, "notes_on_the_results": {"notes": ["The zone's boundary is listed only where a wave doubles the cell. The softest mode there has 57% of its kinetic energy on O and 42% on La, and moves the atoms mostly perpendicular to c. O moves furthest.", "The spectrum has no gap wider than 6 cm⁻¹."]}, "run_times": {"this_property": ["r²SCAN single point, 27 runs: from 14 s (7 atoms, 256 k-points) to 39 s (14 atoms, 128 k-points) on 4 vCPUs (AMD EPYC), summing to 13 min.", "r²SCAN single point, 57 runs: from 11 s (14 atoms, 128 k-points) to 58 s (28 atoms, 64 k-points) on 16 vCPUs, summing to 21 min.", "r²SCAN DFPT permittivity and Born charges with their ground state (7 atoms, 100 k-points, further k-points of its own for the field's response): 19 s on 4 vCPUs (AMD EPYC).", "phonopy, phonon spectrum and thermal properties from given force constants (7 atoms): 3 s on 4 vCPUs (AMD EPYC).", "phonopy, phonon density of states from given force constants (7 atoms): 2 s on 4 vCPUs (AMD EPYC).", "phonopy, phonon dispersion from given force constants (7 atoms): 2 s on 4 vCPUs (AMD EPYC).", "Together these used 6.5 vCPU-hours."]}}